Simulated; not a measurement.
{"material": "amorphous SiO₂/largely crystalline HfO₂ with an oxide layer of 75% C and 25% Al", "family": "dipole layers between amorphous silica and largely crystalline hafnia", "design": {"dopant": "C", "codopant": "Al", "share": 25}, "added_cations_1e14_per_cm2": {"Al": 1.81, "C": 5.44}, "method": "Learned potentials made this structure. NEP89 quenched the two films, and PET-MAD relaxed them, and then, with every mass set to 25 u, melted the middle of the stack at 5000 K, held it at 3200 K for 4.5 ps, cooled it to 1400 K in 9 ps and then to 100 K, and relaxed it. r²SCAN at 500 eV (PAW, Γ point, dipole correction) then relaxed it for up to 12 steps, towards 0.12 eV/Å. Atoms tagged 0 stayed where the potentials put them, and those tagged 2 moved as one body. The undoped stacks' and crystalline oxides' values were calculated beforehand in the DFT code, with the same PAW files. A threshold shift is the vacuum step of a blank, which is the same stack with a layer of HfO₂, less this stack's. In trials with C alone, no chain of bonds joined the silica to the hafnia in 12 of 16 cells. The shift of such a cell is that of two separate faces with the oxide between them, and not of a bonded gate stack. About half of the carbon was free CO₂.", "check_against_measurements": "This method missed its check: for six elements, differences between mean shifts were 0.32 V off, where 0.25 was allowed and predicting no change gives 0.44. That supports a large change's direction, and not its size. The other quantities are unchecked. Measured with Al alone, in other stacks: +40 mV for each 10¹⁴/cm² (Suarez-Segovia et al., IEEE Electron Device Letters), and +0.12 V for 0.56 nm of its oxide (Zheng et al., IEEE Transactions on Electron Devices, 2022). No measured shift was compared for C.", "limits": "There is no silicon channel, gate metal or fixed charge, and the layer was put at the interface by hand. The potentials have no explicit long-range electrostatics. PET-MAD's energies favour large dipoles more than r²SCAN's do, so it probably exaggerates differences between layers. The slab's free faces can set its gap. The melt's height is fixed by an assumed volume for each oxide, which the added thickness mostly repeats.", "note": "This is one small glass. Its step scatters from glass to glass by 0.6 to 1.2 V, depending on the layer, so only the mean of many is a prediction. A state's shares are as the DFT code divides it among the atoms, and another division would give other shares.", "zero_of_the_shifts": "The blank only adds HfO₂ to HfO₂, which should shift nothing, yet its vacuum step lies 0.26 ± 0.05 V from that of the stack with no layer, for an unknown cause. So the zero of these shifts is unsure by about that much, and those from the blank were mostly more negative than the measured ones.", "threshold_shift_of_all_cells_V": {"mean": -0.354, "standard_error": 0.119, "cells": 121, "mean_from_the_stack_with_no_layer": -0.088}, "r2SCAN": {"vacuum_step_hafnia_less_silica_eV": -1.484, "slab_gap_eV": 4.301, "highest_filled_state_shares": {"O": 0.93, "Si": 0.0, "Hf": 0.07, "C": 0.0, "Al": 0.0}, "lowest_empty_state_shares": {"O": 0.41, "Si": 0.0, "Hf": 0.59, "C": 0.01, "Al": 0.0}, "threshold_shift_V": 0.07, "largest_force_left_eV_per_angstrom": 1.101, "dopants": {"Al": {"effective_coordination_number": 4.17, "oxygen_bond_angstrom": 1.821, "share_of_its_oxygens_on_Si": 0.22, "share_of_its_oxygens_on_Hf": 0.89}, "C": {"effective_coordination_number": 2.4, "oxygen_bond_angstrom": 1.221, "share_of_its_oxygens_on_Si": 0.0, "share_of_its_oxygens_on_Hf": 0.67}}, "Si_O_Si_bridges": 47, "oxygens_on_one_Si": 2, "O_O_bonds": 0}, "structure_from_the_learned_potentials": {"cell_angstrom": [10.5, 10.5, 30.0], "elements": "O O O O O Si Si O Si Si Si O Si Si O O O Si O Si Si O O Si Si Si O O O O O Si O O O O O O O O Si O O O Si O O O O O O O O Si O O O Si Si O Si Si Si O Si O Si O O O O O Hf O O O Hf O Hf O O O O O O O Hf O O O Hf Hf O O O O Hf O O O O O O Hf Hf O Hf O Hf O O Hf O O Hf Hf O O Hf O Hf O Hf O Hf O Hf O O Hf O Hf O O Hf O O O O O O O Hf Hf O C C O O O C O Al C O O O O O O C O O O C O Al", "tags": "10101100000011110010110100110001001100111010000101011100101101001011011021122222121211221221222121211111111222211122211221121112221212122121121111111111111111111111111", "positions_angstrom": [[10.104, 7.439, 10.827], [6.463, 9.793, 5.313], [8.462, 6.062, 12.279], [7.145, 3.904, 5.694], [5.864, 5.405, 12.478], [9.403, 0.766, 9.114], [5.062, 9.721, 6.151], [4.737, 3.018, 6.237], [2.286, 0.317, 6.23], [1.471, 7.931, 7.499], [6.609, 5.971, 8.586], [3.157, 4.156, 7.967], [2.278, 5.541, 11.862], [9.824, 5.931, 11.388], [1.33, 8.18, 9.083], [3.337, 4.474, 12.531], [5.326, 6.929, 8.211], [5.747, 4.28, 6.428], [2.756, 6.971, 12.356], [3.699, 2.698, 7.426], [0.511, 8.723, 10.365], [4.872, 3.766, 10.569], [3.79, 0.089, 5.594], [4.917, 4.144, 12.157], [8.681, 3.822, 6.261], [6.807, 9.943, 8.58], [10.082, 10.015, 9.928], [4.218, 8.946, 11.47], [4.597, 8.189, 6.041], [6.177, 4.528, 7.979], [0.676, 4.201, 8.605], [4.033, 2.432, 10.135], [8.748, 3.639, 7.881], [8.982, 10.395, 5.374], [0.663, 5.384, 12.178], [6.834, 6.069, 10.165], [1.889, 9.407, 6.942], [8.011, 6.479, 7.865], [9.761, 2.204, 9.804], [7.766, 0.677, 9.083], [2.147, 4.217, 9.231], [4.516, 2.015, 8.645], [5.592, 2.821, 12.836], [9.978, 0.842, 7.59], [9.97, 1.032, 5.974], [5.452, 10.163, 7.69], [8.366, 7.775, 5.551], [2.448, 2.841, 10.055], [2.732, 6.909, 7.247], [1.554, 9.14, 11.543], [0.962, 0.732, 5.366], [9.452, 4.197, 19.042], [4.188, 1.292, 11.242], [2.889, 8.581, 12.346], [9.45, 2.54, 5.614], [2.49, 1.681, 7.104], [6.584, 7.909, 12.123], [7.912, 9.303, 5.892], [5.817, 9.185, 11.464], [6.358, 9.206, 9.929], [9.066, 6.73, 6.605], [6.944, 6.373, 11.757], [4.341, 6.862, 6.902], [4.889, 5.607, 5.997], [5.072, 1.272, 12.625], [9.337, 5.275, 5.924], [9.74, 3.702, 9.163], [6.157, 0.071, 12.28], [0.046, 7.358, 6.936], [2.379, 5.463, 10.226], [9.389, 4.82, 10.272], [7.828, 9.237, 7.525], [9.569, 9.386, 23.147], [8.117, 0.883, 16.677], [10.167, 9.301, 17.107], [0.182, 0.636, 22.868], [6.9, 7.636, 24.238], [5.749, 2.386, 24.678], [4.31, 2.384, 23.158], [2.941, 9.378, 24.62], [3.946, 7.631, 19.078], [0.497, 5.887, 24.683], [5.914, 5.34, 17.222], [5.75, 5.89, 24.678], [8.791, 8.381, 15.489], [4.058, 9.421, 21.051], [6.901, 4.137, 24.243], [2.94, 5.881, 24.631], [1.546, 9.346, 20.805], [0.182, 4.134, 22.871], [9.566, 2.386, 23.15], [0.004, 2.45, 19.353], [2.904, 0.635, 22.672], [5.429, 4.134, 22.862], [2.941, 2.377, 24.636], [6.862, 5.968, 20.659], [9.568, 5.886, 23.146], [2.345, 0.25, 15.965], [0.497, 2.384, 24.687], [9.371, 5.661, 21.115], [5.067, 10.196, 16.178], [3.617, 0.15, 18.884], [4.08, 5.797, 20.965], [5.954, 1.198, 16.999], [10.282, 6.075, 19.459], [6.441, 4.132, 18.941], [5.363, 6.065, 19.218], [5.431, 7.632, 22.852], [4.312, 5.882, 23.157], [2.907, 7.622, 22.672], [8.188, 2.39, 24.615], [2.584, 7.506, 20.515], [6.837, 2.423, 20.867], [6.334, 0.471, 18.824], [1.649, 7.632, 24.257], [1.648, 4.131, 24.263], [8.157, 4.136, 22.658], [10.03, 6.13, 17.112], [2.873, 3.976, 20.618], [8.157, 0.64, 22.658], [6.898, 0.637, 24.241], [3.957, 2.311, 20.98], [2.667, 1.258, 17.502], [8.188, 9.387, 24.608], [2.643, 0.624, 20.63], [1.527, 5.615, 20.422], [7.708, 0.7, 20.588], [2.905, 4.124, 22.679], [0.498, 9.384, 24.685], [4.314, 9.383, 23.149], [6.788, 9.35, 20.825], [1.65, 0.632, 24.259], [9.551, 4.683, 15.37], [0.185, 7.637, 22.863], [7.876, 4.096, 20.595], [5.749, 9.386, 24.671], [8.189, 5.89, 24.61], [9.313, 2.36, 20.947], [8.159, 7.634, 22.656], [1.115, 0.666, 18.973], [1.085, 7.651, 19.056], [5.427, 0.636, 22.856], [0.029, 9.352, 19.464], [5.237, 9.327, 19.409], [9.809, 2.479, 13.429], [6.392, 4.223, 17.607], [9.475, 8.851, 16.276], [3.613, 4.65, 18.705], [3.044, 9.042, 13.862], [6.794, 3.274, 16.897], [8.999, 1.289, 17.459], [9.007, 0.871, 18.772], [7.586, 7.681, 20.623], [9.665, 1.359, 13.683], [4.281, 0.992, 13.955], [6.444, 7.732, 18.99], [9.515, 0.239, 13.95], [9.086, 7.743, 19.573], [4.309, 2.235, 17.186], [9.411, 9.879, 20.971], [9.795, 5.386, 16.234], [2.413, 4.892, 16.8], [9.952, 2.067, 17.204], [1.945, 3.264, 18.316], [2.675, 4.34, 17.824], [1.457, 2.482, 20.748], [3.695, 10.221, 14.956]]}, "structure_after_r2SCAN": {"cell_angstrom": [10.5, 10.5, 30.0], "elements": "O O O O O Si Si O Si Si Si O Si Si O O O Si O Si Si O O Si Si Si O O O O O Si O O O O O O O O Si O O O Si O O O O O O O O Si O O O Si Si O Si Si Si O Si O Si O O O O O Hf O O O Hf O Hf O O O O O O O Hf O O O Hf Hf O O O O Hf O O O O O O Hf Hf O Hf O Hf O O Hf O O Hf Hf O O Hf O Hf O Hf O Hf O Hf O O Hf O Hf O O Hf O O O O O O O Hf Hf O C C O O O C O Al C O O O O O O C O O O C O Al", "tags": "10101100000011110010110100110001001100111010000101011100101101001011011021122222121211221221222121211111111222211122211221121112221212122121121111111111111111111111111", "positions_angstrom": [[10.027, 7.437, 10.793], [6.463, 9.793, 5.313], [8.404, 6.076, 12.25], [7.145, 3.904, 5.694], [5.848, 5.334, 12.502], [9.368, 0.787, 9.093], [5.062, 9.721, 6.151], [4.737, 3.018, 6.237], [2.286, 0.317, 6.23], [1.471, 7.931, 7.499], [6.609, 5.971, 8.586], [3.157, 4.156, 7.967], [2.214, 5.508, 11.846], [9.763, 5.932, 11.358], [1.291, 8.164, 9.076], [3.274, 4.459, 12.547], [5.326, 6.929, 8.211], [5.747, 4.28, 6.428], [2.71, 6.955, 12.257], [3.699, 2.698, 7.426], [0.418, 8.713, 10.308], [4.87, 3.673, 10.636], [3.79, 0.089, 5.594], [4.849, 4.11, 12.207], [8.681, 3.822, 6.261], [6.807, 9.943, 8.58], [9.995, 10.004, 9.9], [4.145, 8.894, 11.248], [4.597, 8.189, 6.041], [6.177, 4.528, 7.979], [0.676, 4.201, 8.605], [4.003, 2.384, 10.145], [8.748, 3.639, 7.881], [8.982, 10.395, 5.374], [0.599, 5.384, 12.149], [6.789, 6.05, 10.17], [1.889, 9.407, 6.942], [8.011, 6.479, 7.865], [9.758, 2.203, 9.804], [7.733, 0.718, 9.046], [2.142, 4.189, 9.218], [4.516, 2.015, 8.645], [5.424, 2.773, 12.98], [9.978, 0.842, 7.59], [9.97, 1.032, 5.974], [5.452, 10.163, 7.69], [8.366, 7.775, 5.551], [2.431, 2.808, 10.038], [2.732, 6.909, 7.247], [1.472, 9.149, 11.464], [0.962, 0.732, 5.366], [8.182, 4.687, 18.247], [4.066, 1.269, 11.316], [2.83, 8.548, 12.153], [9.45, 2.54, 5.614], [2.49, 1.681, 7.104], [6.449, 7.86, 12.127], [7.912, 9.303, 5.892], [5.733, 9.139, 11.435], [6.403, 9.24, 9.964], [9.066, 6.73, 6.605], [6.876, 6.343, 11.757], [4.341, 6.862, 6.902], [4.889, 5.607, 5.997], [4.948, 1.224, 12.696], [9.337, 5.275, 5.924], [9.735, 3.697, 9.156], [5.971, -0.013, 12.365], [0.046, 7.358, 6.936], [2.37, 5.42, 10.223], [9.348, 4.819, 10.247], [7.828, 9.237, 7.525], [8.244, 9.895, 22.378], [6.864, 1.343, 15.881], [8.784, 9.714, 16.373], [-1.144, 1.145, 22.098], [5.575, 8.144, 23.469], [4.424, 2.895, 23.908], [2.984, 2.893, 22.388], [1.616, 9.886, 23.851], [2.641, 8.134, 18.277], [-0.828, 6.395, 23.914], [4.631, 5.812, 16.434], [4.424, 6.398, 23.908], [7.252, 8.719, 14.931], [2.73, 9.926, 20.226], [5.576, 4.645, 23.474], [1.614, 6.389, 23.862], [0.212, 9.858, 20.068], [-1.143, 4.643, 22.102], [8.241, 2.895, 22.381], [-1.285, 2.948, 18.594], [1.579, 1.143, 21.903], [4.104, 4.643, 22.092], [1.615, 2.885, 23.867], [5.55, 6.48, 19.875], [8.242, 6.395, 22.377], [1.416, 0.516, 15.187], [-0.828, 2.892, 23.918], [8.071, 6.148, 20.34], [3.925, 10.265, 16.349], [2.273, 0.748, 18.13], [2.771, 6.309, 20.187], [4.744, 1.732, 16.269], [8.997, 6.571, 18.698], [5.147, 4.622, 18.169], [4.05, 6.59, 18.431], [4.106, 8.141, 22.083], [2.987, 6.391, 22.388], [1.582, 8.131, 21.902], [6.863, 2.898, 23.846], [1.304, 8.052, 19.738], [5.53, 2.968, 20.164], [5.055, 1.132, 18.146], [0.324, 8.14, 23.487], [0.322, 4.64, 23.494], [6.832, 4.645, 21.889], [8.844, 6.592, 16.324], [1.566, 4.477, 19.842], [6.832, 1.149, 21.889], [5.573, 1.145, 23.472], [2.635, 2.825, 20.225], [1.348, 1.695, 16.673], [6.863, 9.895, 23.839], [1.32, 1.12, 19.868], [0.23, 6.102, 19.634], [6.373, 1.224, 19.835], [1.579, 4.632, 21.91], [-0.827, 9.892, 23.915], [2.989, 9.891, 22.38], [5.479, 9.857, 19.98], [0.324, 1.141, 23.49], [8.66, 4.858, 14.779], [-1.14, 8.145, 22.093], [6.576, 4.603, 19.83], [4.424, 9.895, 23.901], [6.864, 6.399, 23.841], [7.993, 2.851, 20.166], [6.834, 8.143, 21.886], [-0.207, 1.146, 18.2], [-0.215, 8.171, 18.313], [4.102, 1.145, 22.086], [-1.292, 9.852, 18.73], [3.941, 9.871, 18.468], [10.294, 1.834, 13.019], [5.105, 4.712, 16.849], [8.005, 9.216, 15.643], [2.338, 5.138, 17.916], [3.046, 9.062, 13.635], [5.51, 3.736, 16.154], [7.751, 1.741, 16.676], [7.705, 1.383, 17.99], [6.25, 8.199, 19.79], [9.903, 0.751, 13.219], [4.189, 0.94, 14.126], [5.15, 8.224, 18.18], [9.503, -0.325, 13.416], [7.784, 8.233, 18.802], [3.001, 2.633, 16.325], [8.078, 10.387, 20.212], [8.769, 5.704, 15.546], [1.101, 5.389, 16.051], [8.746, 2.466, 16.405], [0.688, 3.731, 17.559], [1.384, 4.816, 17.063], [0.131, 2.994, 19.987], [2.982, 10.298, 14.833]]}, "run_times": ["melt and quench of 2 cells with the learned potential PET-MAD, 64 runs (167 atoms): 2,160 to 5,905 s each on 4 vCPUs (AMD EPYC, Intel Xeon).", "r²SCAN relaxation, 125 runs (167 atoms): 148 to 845 s each on 16 vCPUs (AMD EPYC, Intel Xeon).", "HSE06 single point, 4 runs (167 atoms): 375 to 515 s each on 16 vCPUs (AMD EPYC)."]}